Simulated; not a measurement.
{"material": "amorphous Al₅₆Zr₃₉Hf₅ oxide", "nominal_atomic_percent": {"Al": 20.59, "Hf": 1.84, "O": 63.24, "Zr": 14.34}, "how_its_cells_were_made": "The learned potential PET-MAD-S 1.6 cooled 6 melts of about 99 atoms (starting temperature 3400 to 4000 K) at 75 to 87 K/ps, with its pressure corrected to DFT's, to 45% of their starting temperature, and then to 300 K in a few ps. VASP, in r²SCAN+rVV10 without spin, then relaxed each glass's atoms and volume at 0 K. Springs kept the hot anions from pairing. So fast a quench leaves more disorder than a real glass has, and the composition may really crystallise or unmix.", "cell": "Number 2 of 6. One cell's values scatter about the glass's.", "atoms_in_the_cell": {"Al": 20, "Hf": 2, "O": 62, "Zr": 14}, "structure": {"method": "A learned potential's quench, last relaxed in r²SCAN+rVV10 by our DFT code.", "cubic_cell_side_angstrom": 10.58, "positions_angstrom": {"Al": [[6.6, 10.42, 4.12], [0.21, 4.29, 8.93], [2.41, 5.77, 1.67], [6.97, 6.9, 7.29], [8.68, 8.67, 0.47], [4.84, 8.21, 5.66], [5.2, 8.23, 2.58], [4.19, 1.24, 3.2], [5.09, 5.24, 6.18], [5.44, 5.9, 0.7], [3.22, 4.08, 4.05], [5.87, 8.54, 9.53], [0.75, 1.75, 10.33], [8.3, 5.88, 10.18], [0.9, 6.21, 4.19], [0.07, 10.52, 2.04], [9.09, 1.62, 4.56], [7.07, 9.58, 6.92], [1.9, 4.54, 6.61], [7.47, 2.85, 1.71]], "Hf": [[9.27, 1.71, 7.67], [3.47, 10.43, 0.32]], "O": [[1.56, 9.81, 1.34], [0.62, 5.51, 5.84], [7.83, 7.08, 8.93], [7.64, 4.85, 4.34], [8.32, 8.39, 6.62], [5.9, 3.63, 6.63], [3.82, 8.79, 1.59], [1.31, 7.34, 8.44], [6.29, 9.51, 2.74], [1.83, 4.56, 8.35], [10.58, 3.32, 10.32], [4.84, 4.45, 4.56], [7.25, 9.34, 10.32], [8.28, 10.57, 4.63], [4.94, 7.16, 10.1], [5.94, 9.63, 5.57], [9.97, 8.48, 9.8], [10.54, 0.99, 8.97], [0.15, 1.54, 1.44], [1.45, 7.28, 1.97], [3.52, 8.23, 6.82], [5.84, 3.34, 1.96], [8.57, 4.31, 1.57], [4.1, 8.14, 4.02], [4.21, 4.41, 9.67], [10.18, 0.96, 5.94], [5.59, 1.34, 4.23], [3.4, 5.46, 6.67], [0.14, 8.82, 6.76], [9.37, 9.49, 1.77], [4.55, 1.03, 1.52], [4.07, 5.15, 1.52], [9.85, 5.68, 9.34], [5.91, 6.79, 5.73], [8.5, 5.86, 6.82], [2.35, 9.41, 9.49], [5.01, 10.12, 9.68], [0.45, 10.34, 3.77], [10.09, 5.3, 3.51], [8.27, 2.7, 5.79], [6.14, 6.76, 2.13], [6.76, 5.03, 10.36], [3.31, 2.74, 2.95], [2.4, 5.55, 3.6], [10.19, 3.56, 7.38], [7.81, 1.52, 0.67], [8.79, 7.59, 4.03], [1.55, 4.25, 1.56], [2.3, 3.26, 5.42], [2.36, 6.32, 10.48], [7.75, 2.67, 8.75], [2.53, 1.68, 10.54], [7.96, 2.27, 3.31], [0.99, 7.94, 4.45], [10.52, 2.6, 4.0], [6.05, 8.45, 7.8], [2.17, 0.4, 6.58], [7.67, 0.32, 7.85], [8.6, 6.95, 0.97], [5.62, 5.74, 7.91], [2.94, 0.21, 3.86], [5.35, 2.26, 9.85]], "Zr": [[9.73, 9.04, 4.98], [2.01, 9.21, 7.49], [1.25, 8.02, 10.54], [8.13, 6.18, 2.86], [6.47, 3.19, 4.62], [6.82, 0.83, 9.79], [6.08, 3.82, 8.71], [3.44, 6.01, 8.75], [1.49, 1.31, 5.02], [10.44, 3.53, 2.04], [9.77, 7.4, 8.01], [4.08, 3.09, 0.86], [9.32, 4.56, 5.62], [2.3, 8.88, 3.17]]}}, "density": {"method": "The volume that VASP's r²SCAN+rVV10 gave after the learned potential's quench.", "known_error": "It was 4% from the measured density (root mean square) in 45 oxide glasses and dense films.", "g_per_cm3": 4.44}, "thermal_conductivity": {"method": "Calculated by the harmonic theory of Allen and Feldman, in r²SCAN+rVV10 without spin, by our plane-wave PAW DFT code. That relaxed the cell's atoms again at its volume, to 0.003 eV/Å, and found its force constants by perturbation theory, at 500 eV and Γ. They were interpolated to 4×4×4 wavevectors, with the long-ranged forces of the Born charges. A mode's diffusivity sums its couplings to the others by the heat flux, and we gave that sum's delta function a Gaussian's standard deviation of 1.4 meV, which is four spacings of the lower half of the modes. The modes have Bose–Einstein statistics, and the structure is frozen at every temperature. Anharmonicity, the long free paths of sound waves, any electrons' heat and a film's interfaces are left out.", "known_error": "It usually reads low, and it failed its check on films. For about 55 bulk oxide glasses at room temperature, it gave a median 0.8 of the measured value, and 0.65 to 1.1 for eight in ten. About a quarter of those were measured as diffusivities, which we multiplied by our own heat capacities. For 19 oxide and nitride films the median was 0.8 too, but that range was 0.5 to 1.6, and it predicted the changes between one laboratory's films no better than assuming none. In–Zn and In–Ga–Zn oxides read 0.45 to 0.75, and no oxide of Hf or Zr could be checked. Other temperatures are nearly unchecked, and the cold values can be much lower still, as Si₃N₄'s was at 100 K.", "at_300_k_w_per_m_k": 1.03, "along_x_y_and_z_at_300_k_w_per_m_k": [0.958, 1.06, 1.05], "by_temperature_w_per_m_k": {"100 K": 0.46, "150 K": 0.671, "200 K": 0.827, "250 K": 0.942, "300 K": 1.03, "400 K": 1.13, "500 K": 1.19, "600 K": 1.23}}, "dielectric_response": {"method": "Perturbation theory in r²SCAN+rVV10 by our DFT code, on a shifted 2×2×2 mesh, with the ions' part from the harmonic modes at Γ. One soft mode can dominate that part in a cell.", "known_error": "These weren't themselves checked against measurements. In 356 oxide cells both constants were a median 2% above those of a method in VASP, whose static constant erred by about 25% against measured oxides. That one was 1.6 to 1.8 times too high for five of nine films with much La or Zr, and only 0.4 to 0.6 of the four highest measured constants, those of Nb₂O₅, SrTa₂O₆, LaLuO₃ and a bismuth borate.", "electronic_dielectric_constant": 3.59, "static_dielectric_constant": 13.9, "mean_born_charges_e": {"Al": 2.86, "Hf": 4.8, "O": -2.16, "Zr": 4.78}}, "run_times": ["r²SCAN+rVV10 relaxation, perturbation theory with a field and Allen–Feldman sums in our DFT code (98 atoms): 472 s on 16 vCPUs (AMD EPYC)."]}